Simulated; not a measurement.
{"material": "amorphous SiO₂/largely crystalline HfO₂ with an oxide layer of 50% Al and 50% Lu", "family": "dipole layers between amorphous silica and largely crystalline hafnia", "design": {"dopant": "Al", "codopant": "Lu", "share": 50}, "added_cations_1e14_per_cm2": {"Al": 3.63, "Lu": 3.63}, "method": "Learned potentials made this structure. NEP89 quenched the two films, and PET-MAD relaxed them, and then, with every mass set to 25 u, melted the middle of the stack at 5000 K, held it at 3200 K for 4.5 ps, cooled it to 1400 K in 9 ps and then to 100 K, and relaxed it. r²SCAN at 500 eV (PAW, Γ point, dipole correction) then relaxed it for up to 12 steps, towards 0.12 eV/Å. Atoms tagged 0 stayed where the potentials put them, and those tagged 2 moved as one body. The undoped stacks' and crystalline oxides' values were calculated beforehand in the DFT code, with the same PAW files. A threshold shift is the vacuum step of a blank, which is the same stack with a layer of HfO₂, less this stack's.", "check_against_measurements": "This method missed its check: for six elements, differences between mean shifts were 0.32 V off, where 0.25 was allowed and predicting no change gives 0.44. That supports a large change's direction, and not its size. The other quantities are unchecked. Measured with Al alone, in other stacks: +40 mV for each 10¹⁴/cm² (Suarez-Segovia et al., IEEE Electron Device Letters), and +0.12 V for 0.56 nm of its oxide (Zheng et al., IEEE Transactions on Electron Devices, 2022). No measured shift was compared for Lu.", "limits": "There is no silicon channel, gate metal or fixed charge, and the layer was put at the interface by hand. The potentials have no explicit long-range electrostatics. PET-MAD's energies favour large dipoles more than r²SCAN's do, so it probably exaggerates differences between layers. The slab's free faces can set its gap. The melt's height is fixed by an assumed volume for each oxide, which the added thickness mostly repeats.", "note": "This is one small glass. Its step scatters from glass to glass by 0.6 to 1.2 V, depending on the layer, so only the mean of many is a prediction. A state's shares are as the DFT code divides it among the atoms, and another division would give other shares.", "zero_of_the_shifts": "The blank only adds HfO₂ to HfO₂, which should shift nothing, yet its vacuum step lies 0.26 ± 0.05 V from that of the stack with no layer, for an unknown cause. So the zero of these shifts is unsure by about that much, and those from the blank were mostly more negative than the measured ones. This layer's mean shift is negative from the blank and positive from the stack with no layer, so the calculation doesn't show which way it moves a threshold.", "threshold_shift_of_all_cells_V": {"mean": -0.135, "standard_error": 0.084, "cells": 128, "mean_from_the_stack_with_no_layer": 0.13}, "r2SCAN": {"vacuum_step_hafnia_less_silica_eV": 0.151, "slab_gap_eV": 3.316, "highest_filled_state_shares": {"O": 0.94, "Si": 0.0, "Hf": 0.05, "Lu": 0.0, "Al": 0.0}, "lowest_empty_state_shares": {"O": 0.59, "Si": 0.16, "Hf": 0.0, "Lu": 0.24, "Al": 0.0}, "threshold_shift_V": -0.918, "largest_force_left_eV_per_angstrom": 0.049, "dopants": {"Al": {"effective_coordination_number": 4.33, "oxygen_bond_angstrom": 1.818, "share_of_its_oxygens_on_Si": 0.4, "share_of_its_oxygens_on_Hf": 0.53}, "Lu": {"effective_coordination_number": 4.74, "oxygen_bond_angstrom": 2.175, "share_of_its_oxygens_on_Si": 0.53, "share_of_its_oxygens_on_Hf": 0.29}}, "Si_O_Si_bridges": 41, "oxygens_on_one_Si": 14, "O_O_bonds": 0}, "structure_from_the_learned_potentials": {"cell_angstrom": [10.5, 10.5, 29.0], "elements": "O Si Si O O Si Si O O Si O O O O O O Si Si O O O O O Si O O O O O Si O O Si Si Si O O O O O Si O Si O O Si O Si O O O O O O Si Si Si O Si O Si O O O O O Si Si Si O O O O O Hf O O O O O Hf O Hf O Hf O O O O Hf O O O O O Hf O Hf Hf O Hf O O Hf Hf O O O O Hf O O Hf O O Hf Hf O Hf Hf O Hf Hf O O O Hf O O O O Hf O Hf O O Hf Hf O O O O O O O Lu O O O Al O O Lu Lu O Al Al O Lu Al O O O O", "tags": "10001001011011011111001100001111101001110010110010011001110010110010011122221221212122121122222112222121121211221221121211111121211221122211111111111111111111111111", "positions_angstrom": [[1.174, 2.637, 10.982], [0.858, 0.258, 6.742], [0.683, 7.931, 6.394], [0.767, 7.976, 8.025], [7.012, 3.386, 13.306], [5.648, 7.048, 6.649], [1.409, 3.101, 6.808], [0.437, 10.336, 12.351], [6.904, 7.275, 5.597], [4.057, 1.233, 11.858], [8.336, 10.392, 14.581], [8.52, 2.298, 8.27], [5.474, 0.377, 11.798], [3.008, 0.125, 12.376], [2.857, 6.079, 8.114], [1.012, 10.09, 15.225], [1.08, 6.919, 12.004], [5.634, 7.239, 14.661], [7.879, 7.742, 11.19], [1.91, 9.271, 10.364], [10.346, 3.455, 6.549], [1.143, 9.414, 5.86], [4.166, 2.429, 12.965], [9.123, 8.775, 11.158], [4.306, 6.373, 5.993], [8.108, 4.556, 7.048], [7.948, 8.412, 7.681], [8.141, 2.042, 5.797], [8.189, 10.217, 11.415], [7.565, 2.589, 9.54], [8.66, 5.109, 11.996], [1.444, 6.518, 10.421], [4.884, 6.229, 11.996], [8.178, 8.204, 6.061], [6.658, 0.025, 10.781], [1.36, 10.481, 8.265], [1.685, 6.778, 5.867], [3.548, 1.828, 10.383], [6.337, 9.367, 9.688], [2.062, 8.097, 12.612], [8.206, 0.493, 6.35], [6.148, 6.028, 7.797], [8.361, 3.567, 12.438], [6.993, 0.261, 7.445], [9.528, 2.612, 13.05], [1.852, 9.581, 11.998], [1.627, 2.932, 8.394], [8.802, 3.104, 6.873], [9.9, 9.379, 9.819], [5.395, 8.51, 7.378], [6.852, 3.969, 9.299], [8.409, 2.781, 10.92], [3.98, 6.63, 10.69], [9.749, 0.4, 6.865], [2.838, 5.842, 6.52], [2.345, 2.878, 9.905], [7.814, 6.132, 11.033], [6.284, 5.746, 11.326], [6.639, 9.308, 8.114], [1.596, 1.596, 6.174], [2.028, 10.162, 16.42], [2.412, 4.269, 6.235], [5.169, 7.408, 13.088], [6.656, 1.345, 9.846], [9.667, 7.594, 5.871], [8.064, 9.692, 5.356], [2.817, 5.926, 9.769], [0.899, 9.18, 9.116], [7.376, 5.182, 8.366], [8.286, 5.951, 9.46], [2.917, 1.062, 16.529], [2.996, 4.347, 10.08], [4.576, 6.51, 21.833], [4.246, 8.259, 23.644], [3.097, 10.01, 23.218], [7.055, 4.76, 23.598], [9.011, 3.276, 18.777], [9.499, 8.262, 23.641], [7.098, 10.013, 21.638], [3.671, 6.112, 17.843], [0.434, 1.26, 22.112], [8.61, 4.872, 16.516], [5.69, 4.759, 22.119], [3.103, 8.991, 16.589], [3.1, 3.009, 23.216], [1.803, 4.765, 23.594], [6.257, 2.952, 17.866], [7.103, 6.504, 21.636], [6.199, 1.115, 16.167], [7.101, 9.968, 19.489], [4.574, 3.01, 21.825], [4.572, 10.012, 21.833], [9.825, 6.513, 21.828], [1.801, 1.26, 23.584], [9.498, 4.765, 23.644], [2.106, 9.938, 19.573], [0.674, 8.375, 19.944], [8.354, 6.51, 23.221], [5.688, 1.262, 22.123], [9.496, 1.256, 23.64], [8.352, 3.011, 23.226], [5.69, 9.844, 17.966], [1.848, 3.014, 21.632], [2.249, 3.05, 19.459], [4.83, 1.452, 17.781], [7.104, 3.01, 21.64], [0.709, 1.276, 19.924], [9.824, 3.014, 21.836], [6.442, 6.78, 17.603], [9.788, 1.347, 18.348], [9.818, 10.01, 21.823], [7.057, 8.259, 23.59], [10.136, 4.786, 18.002], [1.848, 10.007, 21.631], [1.852, 6.509, 21.631], [7.21, 2.925, 19.602], [7.084, 6.637, 19.541], [4.243, 1.264, 23.644], [4.557, 7.925, 17.391], [3.1, 6.509, 23.219], [6.368, 4.777, 19.996], [7.344, 9.926, 16.104], [2.286, 6.371, 19.389], [3.249, 1.125, 19.241], [0.794, 6.537, 17.923], [0.984, 10.108, 17.813], [0.439, 4.764, 22.117], [0.699, 4.685, 19.841], [1.805, 8.262, 23.588], [8.368, 8.373, 19.686], [2.67, 4.38, 15.537], [8.352, 10.009, 23.22], [7.054, 1.264, 23.599], [9.796, 8.087, 18.306], [5.888, 8.225, 20.032], [4.245, 4.756, 23.639], [0.438, 8.263, 22.113], [5.686, 8.261, 22.12], [3.23, 8.292, 19.178], [5.847, 1.303, 19.85], [8.936, 6.194, 18.826], [8.611, 10.103, 17.853], [4.496, 6.576, 15.63], [10.175, 7.777, 11.887], [3.213, 4.673, 19.917], [2.153, 3.95, 13.55], [3.612, 3.22, 17.582], [4.315, 4.966, 12.865], [7.002, 6.4, 14.766], [7.768, 6.443, 16.349], [0.983, 3.035, 17.712], [9.178, 1.848, 16.444], [10.145, 1.029, 14.68], [10.089, 1.41, 11.338], [5.84, 8.64, 15.506], [2.202, 2.782, 16.317], [5.285, 3.681, 13.656], [8.728, 7.899, 16.58], [7.319, 3.057, 16.033], [4.088, 4.915, 16.448], [1.266, 2.486, 14.788], [8.36, 1.135, 19.763], [5.353, 3.946, 15.4], [1.106, 5.609, 12.887]]}, "structure_after_r2SCAN": {"cell_angstrom": [10.5, 10.5, 29.0], "elements": "O Si Si O O Si Si O O Si O O O O O O Si Si O O O O O Si O O O O O Si O O Si Si Si O O O O O Si O Si O O Si O Si O O O O O O Si Si Si O Si O Si O O O O O Si Si Si O O O O O Hf O O O O O Hf O Hf O Hf O O O O Hf O O O O O Hf O Hf Hf O Hf O O Hf Hf O O O O Hf O O Hf O O Hf Hf O Hf Hf O Hf Hf O O O Hf O O O O Hf O Hf O O Hf Hf O O O O O O O Lu O O O Al O O Lu Lu O Al Al O Lu Al O O O O", "tags": "10001001011011011111001100001111101001110010110010011001110010110010011122221221212122121122222112222121121211221221121211111121211221122211111111111111111111111111", "positions_angstrom": [[1.349, 2.646, 10.998], [0.858, 0.258, 6.742], [0.683, 7.931, 6.394], [0.767, 7.976, 8.025], [7.135, 3.302, 13.046], [5.648, 7.048, 6.649], [1.409, 3.101, 6.808], [0.441, 10.307, 12.161], [6.904, 7.275, 5.597], [4.115, 1.19, 11.735], [8.706, 10.069, 14.088], [8.52, 2.298, 8.27], [5.492, 0.295, 11.774], [3.013, 0.151, 12.258], [2.857, 6.079, 8.114], [1.465, 9.925, 14.656], [1.138, 6.898, 11.989], [5.83, 7.174, 14.31], [7.99, 7.77, 11.149], [1.953, 9.216, 10.318], [10.346, 3.455, 6.549], [1.143, 9.414, 5.86], [4.265, 2.443, 12.747], [9.21, 8.838, 11.21], [4.306, 6.373, 5.993], [8.108, 4.556, 7.048], [7.948, 8.412, 7.681], [8.141, 2.042, 5.797], [8.236, 10.258, 11.356], [7.567, 2.596, 9.522], [8.798, 5.115, 11.892], [1.5, 6.46, 10.412], [5.002, 6.243, 11.777], [8.178, 8.204, 6.061], [6.704, 0.012, 10.778], [1.36, 10.481, 8.265], [1.685, 6.778, 5.867], [3.64, 1.768, 10.226], [6.357, 9.373, 9.68], [2.152, 8.064, 12.554], [8.206, 0.493, 6.35], [6.148, 6.028, 7.797], [8.529, 3.557, 12.285], [6.993, 0.261, 7.445], [9.67, 2.557, 12.857], [1.902, 9.543, 11.957], [1.627, 2.932, 8.394], [8.802, 3.104, 6.873], [9.923, 9.43, 9.808], [5.395, 8.51, 7.378], [6.852, 3.969, 9.299], [8.568, 2.824, 10.763], [4.079, 6.655, 10.502], [9.749, 0.4, 6.865], [2.838, 5.842, 6.52], [2.459, 2.864, 9.848], [7.945, 6.166, 10.964], [6.408, 5.76, 11.139], [6.639, 9.308, 8.114], [1.596, 1.596, 6.174], [2.409, 10.034, 15.917], [2.412, 4.269, 6.235], [5.265, 7.466, 12.794], [6.667, 1.372, 9.893], [9.667, 7.594, 5.871], [8.064, 9.692, 5.356], [2.862, 5.913, 9.737], [0.899, 9.18, 9.116], [7.376, 5.182, 8.366], [8.371, 5.949, 9.38], [3.293, 0.94, 15.988], [3.102, 4.329, 10.025], [4.817, 6.308, 21.304], [4.487, 8.057, 23.115], [3.339, 9.808, 22.689], [7.296, 4.558, 23.069], [9.265, 3.097, 18.238], [9.74, 8.061, 23.112], [7.339, 9.811, 21.11], [3.951, 5.962, 17.465], [0.675, 1.058, 21.583], [8.882, 4.694, 15.946], [5.932, 4.557, 21.591], [3.484, 8.892, 16.207], [3.342, 2.808, 22.687], [2.044, 4.563, 23.065], [6.524, 2.736, 17.371], [7.345, 6.302, 21.108], [6.497, 0.928, 15.631], [7.423, 9.774, 19.005], [4.815, 2.808, 21.296], [4.813, 9.811, 21.305], [10.066, 6.312, 21.299], [2.042, 1.058, 23.055], [9.74, 4.563, 23.116], [2.358, 9.778, 19.046], [0.909, 8.196, 19.391], [8.595, 6.308, 22.692], [5.93, 1.06, 21.594], [9.738, 1.054, 23.111], [8.593, 2.809, 22.697], [6.026, 9.715, 17.503], [2.089, 2.812, 21.103], [2.538, 2.876, 18.969], [5.13, 1.244, 17.29], [7.345, 2.809, 21.111], [0.976, 1.067, 19.424], [10.065, 2.812, 21.307], [6.716, 6.552, 17.093], [10.078, 1.166, 17.87], [10.059, 9.808, 21.294], [7.298, 8.058, 23.061], [10.41, 4.584, 17.451], [2.089, 9.805, 21.102], [2.094, 6.308, 21.103], [7.479, 2.73, 19.093], [7.346, 6.406, 19.024], [4.484, 1.063, 23.115], [4.874, 7.788, 17.089], [3.342, 6.307, 22.69], [6.613, 4.563, 19.474], [7.696, 9.76, 15.646], [2.506, 6.187, 18.922], [3.532, 0.918, 18.736], [1.046, 6.337, 17.39], [1.32, 10.051, 17.245], [0.68, 4.562, 21.588], [0.954, 4.503, 19.3], [2.046, 8.06, 23.059], [8.613, 8.127, 19.21], [2.929, 4.243, 15.149], [8.593, 9.808, 22.691], [7.296, 1.062, 23.07], [10.029, 7.843, 17.813], [6.113, 7.992, 19.442], [4.486, 4.554, 23.11], [0.679, 8.062, 21.584], [5.928, 8.059, 21.591], [3.477, 8.121, 18.753], [6.125, 1.113, 19.356], [9.188, 5.963, 18.287], [8.965, 9.869, 17.409], [4.714, 6.489, 15.267], [10.263, 7.785, 11.851], [3.447, 4.504, 19.473], [2.259, 3.861, 13.197], [3.862, 3.062, 17.179], [4.446, 4.962, 12.61], [7.173, 6.281, 14.251], [8.01, 6.252, 15.809], [1.238, 2.812, 17.226], [9.376, 1.585, 15.972], [10.45, 0.82, 14.281], [10.206, 1.4, 11.056], [6.147, 8.53, 15.143], [2.512, 2.626, 15.889], [5.41, 3.682, 13.4], [8.954, 7.711, 16.074], [7.576, 2.858, 15.55], [4.329, 4.814, 16.083], [1.5, 2.332, 14.412], [8.641, 0.955, 19.269], [5.599, 3.881, 15.112], [1.135, 5.582, 12.846]]}, "run_times": ["melt and quench of 2 cells with the learned potential PET-MAD, 64 runs (164 atoms): 1,995 to 9,779 s each on 4 vCPUs (AMD EPYC, Intel Xeon).", "r²SCAN relaxation, 128 runs (164 atoms): 112 to 1,323 s each on 16 vCPUs (AMD EPYC, Intel Xeon).", "HSE06 single point, 4 runs (164 atoms): 465 to 847 s each on 16 vCPUs (AMD EPYC, Intel Xeon)."]}